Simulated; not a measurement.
{"formula": "BaMg2(PO4)2", "space_group": "R-3", "property": "infrared spectrum", "method": {"name": "r²SCAN, from the harmonic vibrations at Γ and the Born charges", "program": "dft", "known_error": "In our tests of r²SCAN on 200 measured infrared and Raman lines of 41 crystals, half of the frequencies were within 1.6% and nine in ten within 7%, soft ones worst, but no intensity was compared with a measurement."}, "notes": ["By symmetry, the optical modes are 6Ag + 6Eg, seen in Raman spectra alone; and 6Au + 6Eu, seen in infrared spectra alone.", "Only a few kinds of bond are examined in naming a mode's motion, so it may also stretch others.", "The lines are at their harmonic, transverse frequencies. Stability away from Γ wasn't calculated. Intensities are areas, averaged over directions and for a mole of the formula as it's written. A relative one has the largest as 100, and is null where symmetry forbids the line. Brackets give the direction of the field that is absorbed. Only the main shares of the kinetic energy are given.", "The remaining notes are on the crystal's structure and ground state.", "The gap in r²SCAN is typically 20 to 30% too narrow, by our tests."], "structure": {"cell": {"a": 4.85, "c": 23.14}, "sites": [["Ba", "3a", 0, 0, 0], ["Mg", "6c", 0, 0, 0.1704], ["P", "6c", 0, 0, 0.4267], ["O", "6c", 0, 0, 0.3613], ["O", "18f", 0.0117, 0.3087, 0.551]], "relaxed_in": "r²SCAN", "starting_structure": "a calculated one from the Open Quantum Materials Database"}, "values": {"infrared_active_lines": 12, "strongest_line_cm-1": 963, "its_intensity_km_per_mol": 3256, "total_intensity_km_per_mol": 8054, "highest_polar_longitudinal_frequency_cm-1": 1172, "lines": [{"frequency_cm-1": 90, "symmetry": "Eu (⊥ c)", "relative_intensity": 4, "raman_active": false, "kinetic_energy": "Ba 62%, O 20%"}, {"frequency_cm-1": 100, "symmetry": "Au (∥ c)", "relative_intensity": 5, "raman_active": false, "kinetic_energy": "Ba 62%, O 26%"}, {"frequency_cm-1": 203, "symmetry": "Eg", "relative_intensity": null, "raman_active": true, "kinetic_energy": "O 68%, P 32%", "motion": "shifts PO₄ groups"}, {"frequency_cm-1": 209, "symmetry": "Eu (⊥ c)", "relative_intensity": 3, "raman_active": false, "kinetic_energy": "O 96%", "motion": "turns PO₄ groups"}, {"frequency_cm-1": 213, "symmetry": "Ag", "relative_intensity": null, "raman_active": true, "kinetic_energy": "Mg 81%, O 19%"}, {"frequency_cm-1": 229, "symmetry": "Eg", "relative_intensity": null, "raman_active": true, "kinetic_energy": "O 98%", "motion": "turns PO₄ groups"}, {"frequency_cm-1": 278, "symmetry": "Ag", "relative_intensity": null, "raman_active": true, "kinetic_energy": "O 57%, P 43%", "motion": "shifts PO₄ groups"}, {"frequency_cm-1": 333, "symmetry": "Eu (⊥ c)", "relative_intensity": 42, "raman_active": false, "kinetic_energy": "Mg 68%, O 29%", "motion": "stretches Mg–O"}, {"frequency_cm-1": 384, "symmetry": "Ag", "relative_intensity": null, "raman_active": true, "kinetic_energy": "O 81%, Mg 19%", "motion": "turns PO₄ groups"}, {"frequency_cm-1": 399, "symmetry": "Au (∥ c)", "relative_intensity": 3, "raman_active": false, "kinetic_energy": "O 78%, Mg 20%", "motion": "turns PO₄ groups"}, {"frequency_cm-1": 403, "symmetry": "Eg", "relative_intensity": null, "raman_active": true, "kinetic_energy": "Mg 82%, O 16%", "motion": "stretches Mg–O"}, {"frequency_cm-1": 415, "symmetry": "Au (∥ c)", "relative_intensity": 8, "raman_active": false, "kinetic_energy": "Mg 60%, O 32%", "motion": "stretches Mg–O"}, {"frequency_cm-1": 439, "symmetry": "Eg", "relative_intensity": null, "raman_active": true, "kinetic_energy": "O 88%", "motion": "bends PO₄ groups"}, {"frequency_cm-1": 486, "symmetry": "Eu (⊥ c)", "relative_intensity": 2, "raman_active": false, "kinetic_energy": "O 90%", "motion": "bends PO₄ groups"}, {"frequency_cm-1": 521, "symmetry": "Au (∥ c)", "relative_intensity": 15, "raman_active": false, "kinetic_energy": "O 75%, P 22%", "motion": "bends PO₄ groups"}, {"frequency_cm-1": 583, "symmetry": "Ag", "relative_intensity": null, "raman_active": true, "kinetic_energy": "O 88%", "motion": "bends PO₄ groups"}, {"frequency_cm-1": 595, "symmetry": "Eu (⊥ c)", "relative_intensity": 16, "raman_active": false, "kinetic_energy": "O 72%, P 27%", "motion": "bends PO₄ groups"}, {"frequency_cm-1": 606, "symmetry": "Eg", "relative_intensity": null, "raman_active": true, "kinetic_energy": "O 68%, P 28%", "motion": "bends PO₄ groups"}, {"frequency_cm-1": 934, "symmetry": "Au (∥ c)", "relative_intensity": 10, "raman_active": false, "kinetic_energy": "O 96%", "motion": "stretches P–O symmetrically"}, {"frequency_cm-1": 950, "symmetry": "Ag", "relative_intensity": null, "raman_active": true, "kinetic_energy": "O 99%", "motion": "stretches P–O symmetrically"}, {"frequency_cm-1": 963, "symmetry": "Eu (⊥ c)", "relative_intensity": 100, "raman_active": false, "kinetic_energy": "O 58%, P 42%", "motion": "stretches P–O antisymmetrically"}, {"frequency_cm-1": 971, "symmetry": "Eg", "relative_intensity": null, "raman_active": true, "kinetic_energy": "O 62%, P 38%", "motion": "stretches P–O antisymmetrically"}, {"frequency_cm-1": 1090, "symmetry": "Au (∥ c)", "relative_intensity": 40, "raman_active": false, "kinetic_energy": "O 59%, P 40%", "motion": "stretches P–O antisymmetrically"}, {"frequency_cm-1": 1172, "symmetry": "Ag", "relative_intensity": null, "raman_active": true, "kinetic_energy": "O 55%, P 45%", "motion": "stretches P–O antisymmetrically"}]}, "ground_state": {"method": "r²SCAN", "program": "dft", "energy_above_hull_meV_per_atom": 0, "magnetic_order": "none"}, "notes_on_the_results": {"notes": ["The Born charges, as means over directions and each element's atoms, are 2.69 for Ba, 2.17 for Mg, 3.33 for P and −1.71 for O. A line's dipole needn't follow from the mean Born charges, since their principal values run from −2.52 to −1.27 for O."]}, "run_times": {"this_property": ["r²SCAN DFPT Γ-point phonons, permittivity and Born charges with their ground state (13 atoms, 64 k-points, further k-points of its own for the field's response): 18 s on 16 vCPUs (AMD EPYC)."]}}